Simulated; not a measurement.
{"formula": "ZnBeSe2", "space_group": "R3m", "property": "Bader charges", "method": {"name": "r²SCAN, with Bader's analysis of the density", "program": "our DFT code", "known_error": "In our tests on over 100 crystals, our DFT code's and VASP's mean charges of an element differed by 0.01 e in the median, and by about 0.3 e at most, in perchlorates, where our DFT code's match a calculation with all the electrons."}, "notes": ["Sites are numbered by element in the order of the structure's list, and are given only where an element's atoms differ by 0.05 e or more.", "A Bader charge is not an oxidation state: in a salt it's usually smaller, and in an alloy it also counts how the atoms share the space.", "Our own script averages the atoms' charges, and gives any maximum of the density on a bond between two like atoms of a non-metal or metalloid to those atoms.", "The remaining notes are on the crystal's structure and ground state.", "The gap in r²SCAN is typically 20 to 30% too narrow, by our tests."], "values": {"mean_charges_e": {"Zn": 0.82, "Be": 1.63, "Se": -1.23}, "charges_of_unlike_sites_e": {"Se1": -1.41, "Se2": -1.04}, "mean_basin_volumes_Å3": {"Zn": 13.9, "Be": 2.6, "Se": 31.7}}, "structure": {"cell": {"a": 3.831, "c": 18.848}, "sites": [["Zn", "3a", 0, 0, 0], ["Be", "3a", 0, 0, 0.4991], ["Se", "3a", 0, 0, 0.1293], ["Se", "3a", 0, 0, 0.6169]], "relaxed_in": "r²SCAN", "starting_structure": "a calculated one from the Alexandria database"}, "ground_state": {"method": "r²SCAN", "program": "our DFT code", "energy_above_hull_meV_per_atom": 42, "magnetic_order": "none"}, "run_times": {"this_property": ["Our DFT code, r²SCAN single point with Bader charges (4 atoms, 500 k-points): 8 s on 4 vCPUs (AMD EPYC)."]}}